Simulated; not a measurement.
{"formula": "CaCu2Ga2", "space_group": "I4/mmm", "property": "electric field gradients and quadrupole couplings", "method": {"name": "r²SCAN", "program": "dft", "known_error": "In our tests on 74 crystals, 83 quadrupole couplings of various elements lay typically 10% from the measured ones, and within 25% four times in five, though small ones can be far off."}, "notes": ["The gradients are for atoms at rest. Vzz is the tensor's principal value of largest size. A coupling is the size of eQVzz/h, for the isotope's tabulated quadrupole moment Q (Stone, IAEA, INDC(NDS)-0833, 2021)."], "caution": "Some of these results are doubtful; see the notes after them.", "structure": {"cell": {"a": 4.227, "c": 9.855}, "sites": [["Ca", "2a", 0, 0, 0], ["Cu", "4d", 0, 0.5, 0.25], ["Ga", "4e", 0, 0, 0.3704]], "relaxed_in": "r²SCAN", "starting_structure": "a calculated one from the Alexandria database"}, "values": {"sites": {"Ca": {"Vzz_1e21_V_per_m2": -0.2, "asymmetry": 0.0, "isotope": "43Ca", "quadrupole_coupling_size_MHz": 0.196, "highest_NQR_line_MHz": 0.042}, "Cu": {"Vzz_1e21_V_per_m2": 1.04, "asymmetry": 0.0, "Vzz_axis": "along c", "isotope": "63Cu", "quadrupole_coupling_size_MHz": 5.56, "highest_NQR_line_MHz": 2.78}, "Ga": {"Vzz_1e21_V_per_m2": 2.89, "asymmetry": 0.0, "isotope": "69Ga", "quadrupole_coupling_size_MHz": 12.0, "highest_NQR_line_MHz": 5.98}}}, "ground_state": {"method": "r²SCAN", "program": "dft", "energy_above_hull_meV_per_atom": 28, "magnetic_order": "none"}, "notes_on_the_results": {"notes": ["By Löwdin's projections, Cu's d orbitals hold 9.71 electrons, and dxy + dx²−y² − (dxz + dyz)/2 − dz² is −0.01, with z along the axis of Vzz. These counts move charge from anions to cations, so they compare only between sites with like neighbours, and to about 0.03 electron. A positive imbalance makes Vzz more positive, but uneven p orbitals, which aren't counted, often outweigh it.", "At Ca and Ga, a coarser mesh of k-points may change the gradient by up to a quarter, or by 0.04 × 10²¹ V/m² where it is small."]}, "run_times": {"this_property": ["r²SCAN single point with electric field gradients, 2 runs (5 atoms): 15 s (2,025 k-points) and 31 s (4,500 k-points) on 4 vCPUs (AMD EPYC).", "r²SCAN single point (5 atoms, 972 k-points): 12 s on 4 vCPUs (AMD EPYC).", "Together these used 3.9 vCPU-minutes."]}}